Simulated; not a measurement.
{"formula": "NaTlWF6", "space_group": "P-31c", "property": "Bader charges", "method": {"name": "r²SCAN+U (U = 3 eV on W), with Bader's analysis of the density", "program": "our DFT code", "known_error": "In our tests on over 100 crystals, our DFT code's and VASP's mean charges of an element differed by 0.01 e in the median, and by about 0.3 e at most, in perchlorates, where our DFT code's match a calculation with all the electrons."}, "notes": ["A Bader charge is not an oxidation state: in a salt it's usually smaller, and in an alloy it also counts how the atoms share the space.", "Our own script averages the atoms' charges, and gives any maximum of the density on a bond between two like atoms of a non-metal or metalloid to those atoms.", "The values leave out spin–orbit coupling.", "The remaining notes are on the crystal's structure and ground state.", "The gap in r²SCAN+U may be too narrow, but a U on Mo or W can also open a gap in a crystal that is really a metal.", "The magnetic orders were compared without spin–orbit coupling, which is strong on W, and can change which is lowest.", "r²SCAN+U can choose the wrong magnetic order, or give one to a crystal that really has none."], "caution": "The crystal's structure or ground state is in some doubt; see the notes after the results.", "structure": {"cell": {"a": 5.745, "c": 11.713}, "sites": [["Na", "2c", "1/3", "2/3", 0.25], ["Tl", "2b", 0, 0, 0], ["W", "2d", "2/3", "1/3", 0.25], ["F", "12i", 0.0432, 0.392, 0.653]], "relaxed_in": "r²SCAN+U (U = 3 eV on W)", "starting_structure": "a calculated one from the Alexandria database"}, "values": {"mean_charges_e": {"Na": 0.91, "Tl": 0.93, "W": 2.73, "F": -0.76}, "mean_basin_volumes_Å3": {"Na": 8.4, "Tl": 32.5, "W": 11.3, "F": 17.3}}, "ground_state": {"method": "r²SCAN+U", "program": "our DFT code", "energy_above_hull_meV_per_atom": 31, "magnetic_order": "ferromagnetic", "kind_of_order_is_decided_in_this_method": false}, "notes_on_the_results": {"notes": ["The basins leave out 7% of the cell, where the density is under 0.001 electrons per bohr³.", "The remaining notes are on the crystal's structure and ground state.", "The magnetic order is undecided, since the lowest states are too close to rank with confidence.", "The gap depends on the order: in r²SCAN+U and on the same k-points, another state, with opposed spins and no net moment, has a gap that is 0.13 eV wider."]}, "run_times": {"this_property": ["Our DFT code, r²SCAN+U single point with Bader charges (18 atoms, 150 k-points, spin-polarised): 26 s on 16 vCPUs (Intel Xeon)."]}}